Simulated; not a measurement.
{"formula": "Pt6B", "space_group": "C2/c", "property": "surface energy and work function", "of": {"face": "(1 1 0)", "termination": "Pt, with B at 0.17 Å, Pt at 0.36 Å and Pt at 0.78 Å beneath it as cut"}, "method": {"name": "r²SCAN on a slab", "program": "dft", "known_error": "In our r²SCAN tests, work functions were 0.2 eV too low on average and up to 0.7 (37 faces of 16 crystals), and five elements' mean surface energies within 21% of measurement; compounds' are untested."}, "notes": ["The surface stress is rough: in our test on one face of a metal, it went from 0.8 to 1.9 N/m with the mesh and the thickness.", "The cut breaks 53.1 Pt–Pt (2.78 to 2.98 Å) and 8.5 Pt–B (2.09 to 2.10 Å) bonds per nm², for the two new faces together.", "The slab is bare and stoichiometric. A learned potential (PET-OMat) chose its cut and starting positions, from which r²SCAN relaxed it, with its middle held. A reconstruction may have been missed, and no other thickness was tried.", "The values leave out spin–orbit coupling."], "caution": "The crystal's structure or ground state is in some doubt; see the notes after the results.", "values": {"surface_energy_J_per_m2": 1.87, "work_function_eV": 5.43, "tensile_surface_stress_averaged_over_directions_N_per_m": 1.5, "outer_atoms_move_out_from_slab_middle_A": {"Pt": -0.27}}, "structure": {"cell": {"a": 5.006, "b": 8.58, "c": 9.505, "beta": 99.73}, "sites": [["Pt", "8f", 0.1144, 0.0809, 0.1223], ["Pt", "8f", 0.1307, 0.4086, 0.1206], ["Pt", "8f", 0.1304, 0.2468, 0.6217], ["B", "4e", 0, 0.5795, 0.25]], "relaxed_in": "r²SCAN", "starting_structure": "a calculated one, made by putting other elements into a structure from the Materials Project or the Crystallography Open Database and relaxing it with the learned potential PET-OMat", "slab": {"atoms": 42, "thickness_A": 12.8, "surface_cell": {"a": 4.97, "b": 9.51, "gamma": 94.9}}}, "ground_state": {"method": "r²SCAN", "program": "dft", "energy_above_hull_meV_per_atom": 40, "magnetic_order": "none"}, "notes_on_the_results": {"notes": ["The remaining notes are on the crystal's structure and ground state.", "Another structure of this formula, one from our own calculations in space group Cc, lies 31 meV per atom below the crystal."]}, "run_times": {"this_property": ["The learned potential PET-OMat, first guess at the structure, which DFT may not use (14 atoms): 7 s on 4 vCPUs (AMD EPYC).", "The learned potential PET-OMat, screening and relaxations of candidate slabs, 3 runs (at most 112 atoms): from 61 s (1 face) to 4.8 min (16 faces) on 16 vCPUs, summing to 7.5 min.", "r²SCAN relaxation in a fixed cell, 4 runs (cell with vacuum): from 91 s (28 atoms, 64 k-points, 8 steps) to 1.9 min (42 atoms, 32 k-points, 5 steps) on 16 vCPUs, summing to 7.0 min.", "r²SCAN single point, 2 runs: 3 s (14 atoms, 847 k-points) and 4 s (28 atoms, 121 k-points, cell with vacuum) on one H100 GPU.", "r²SCAN single point, 5 runs: from 42 s (14 atoms, 1,056 k-points) to 91 s (42 atoms, 66 k-points, cell with vacuum) on 16 vCPUs (AMD EPYC), summing to 5.2 min.", "Together these used 5.2 vCPU-hours and 7 s of an H100.", "These runs were for 4 cuts of its faces together."]}}